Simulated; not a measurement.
{"formula": "SnO2", "space_group": "P4_2/mnm", "property": "point defect", "of": {"defect": "F on O's site"}, "method": {"name": "r²SCAN supercell at one k-point, searched from several starting structures in PBEsol, corrected for its size, and set against HSE06's band edges", "program": "VASP 6.6.1, with our DFT code for the band edges and the permittivity, and pydefect 0.10.1 for the correction", "known_error": "Twenty donors' levels were 0.15 eV from measured ones on average, but the seven deeper than 0.1 eV were 0.4 off and the worst 1.4; formation energies were 0.5 eV off for Schottky and Frenkel pairs, nearly all in halides, and a like calculation of neutral oxygen vacancies was 0.8 eV off."}, "notes": ["Charges from +1 to −1 were calculated, in a supercell of 72 atoms whose images lie 9.5 Å apart. There, at one mean-value k-point, away from Γ, VASP relaxed eight defect structures with PBEsol, and then, with r²SCAN, the best at each charge that the defect held. A relaxation stops, often at its first step in the second functional, once it is predicted to gain under 4 meV more in the first or 8 meV in the second, and that gain is counted. One that runs out of steps may have up to 50 meV left. The size correction (after Kumagai and Oba) uses a static permittivity of 9.6 to 11.9 by axis.", "The remaining notes are on the crystal's structure and ground state.", "The gap of an oxide of Zn, Cd, In or tetravalent Sn in r²SCAN is often half the real one."], "caution": "Some of these results are doubtful; see the notes after them.", "structure": {"cell": {"a": 4.76, "c": 3.201}, "sites": [["Sn", "2a", 0, 0, 0], ["O", "4f", 0.3059, 0.3059, 0]], "relaxed_in": "r²SCAN", "starting_structure": "a calculated one from the Materials Project"}, "values": {"host_band_gap_eV": 2.84, "stable_charges": [1, 0], "further_charges_may_be_stable": true, "transition_levels": [{"charges": "+1/0", "above_valence_band_eV": 2.82, "below_conduction_band_eV": 0.03, "kind": "shallow donor"}], "formation_energy_with_fermi_level_at_valence_band_top_eV": {"+1": -2.42, "0": 0.39}, "formation_energy_with_fermi_level_in_mid_gap_eV": -1.0, "growth_for_these_energies": {"favours_the_defect": "most", "chemical_potentials_from_elements_at_0_K_eV": {"F": -3.52, "O": -2.73}, "in_equilibrium_with": ["solid SnF₂ from the Materials Project"]}}, "ground_state": {"method": "r²SCAN", "program": "our DFT code", "energy_above_hull_meV_per_atom": 0, "magnetic_order": "none"}, "notes_on_the_results": {"notes": ["Aligned by the mean electrostatic potential, HSE06's valence-band top lies 0.90 eV below r²SCAN's, and its conduction-band bottom 0.15 eV above r²SCAN's, whose gap is 1.80 eV with the supercell's settings. These values leave out spin–orbit coupling, which hardly changes the ground state's gap. Unless it is said below, a deep level stays put while those edges move, so its depth changes by that edge's shift.", "The level (+1/0) is shallow: no deeper state of its electron was found by a search that began in PBEsol, and a hydrogen-like model with a calculated band mass of 0.22 free-electron masses binds it by roughly 0.025 eV.", "At a charge of +1, it has 3 Sn at 2.19 Å and 1 O at 2.59 Å, where O had 3 Sn at 2.06 Å and 1 O at 2.61 Å.", "At a charge of −1 the extra electrons spread widely from each of the search's usual starting structures that settled in PBEsol, whose conduction band lies too low. So four distorted starting structures were relaxed again at a k-point where that band lies 1.65 eV higher. None gave a settled structure with those electrons localised in the gap. A DX centre isn't ruled out.", "F₂ and O₂ are taken as no richer than at 1000 K and 1 bar, and all else is at 0 K. With the Fermi level less than 2.42 eV above the valence-band top its energy is below zero, so it would form until it had pushed the Fermi level back.", "Only the nearest neighbours are listed, so longer bonds may be left out. HSE06 often makes so wide a gap too narrow, by a few tenths of an eV or, in the widest, by over 2 eV, so levels may lie further from one edge or both than is given, and one just inside the true gap may be missed. The edges' error also passes into the formation energies of charged states, and of those with a shallow or localised carrier.", "The remaining notes are on the crystal's structure and ground state.", "The crystal's relaxation began in space group Pnnm with 6 atoms in the primitive cell, and ended within 0.03 Å of the higher symmetry of space group P4_2/mnm."]}, "run_times": {"this_property": ["Our DFT code, r²SCAN single point (6 atoms, 175 k-points): 5 s on 4 vCPUs (AMD EPYC).", "Our DFT code, HSE06 single point (6 atoms, 175 k-points): 10 s on 16 vCPUs (AMD EPYC).", "Our DFT code, r²SCAN single point with band energies (6 atoms, 250 k-points, bands at 4 k-points): 5 s on 4 vCPUs (AMD EPYC).", "Our DFT code, r²SCAN DFPT Γ-point phonons, permittivity and Born charges with their ground state (6 atoms, 192 k-points, further k-points of its own for the field's response): 42 s on 4 vCPUs (AMD EPYC).", "pydefect, finite-size charge corrections, 7 runs: 2 to 3 s each on 4 vCPUs (AMD EPYC), summing to 16 s.", "Its runs, timed or not, include those on the perfect crystal, and any on an element, but not those behind its hull of competing phases."]}}